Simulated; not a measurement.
{"formula": "CuZnRhF6", "space_group": "P4_2nm", "property": "band gap under pressure", "method": {"name": "r²SCAN, from cells of slightly less and more volume with the shape and atoms relaxed, at 0 K", "program": "dft", "known_error": "In our tests of r²SCAN on nine mostly stiff crystals without moments, the gap's dE/d ln V was on average 1.0 eV from the measured one and its dE/dP 7 meV per GPa, though a soft crystal's error per GPa can be many times that."}, "notes": ["The remaining notes are on the crystal's structure and ground state.", "r²SCAN puts Cu's and Ag's filled d levels too high, so such a compound's gap is typically 1 to 2 eV too narrow, and can close."], "structure": {"cell": {"a": 4.752, "c": 9.571}, "sites": [["Cu", "2a", 0, 0, 0], ["Zn", "2a", 0, 0, 0.3305], ["Rh", "2a", 0, 0, 0.665], ["F", "4c", 0.1915, 0.1915, 0.5018], ["F", "4c", 0.1997, 0.1997, 0.825], ["F", "4c", 0.1996, 0.1996, 0.1688]], "relaxed_in": "r²SCAN", "starting_structure": "a calculated one from the Alexandria database"}, "values": {"gap_slope_with_pressure_meV_per_GPa": 15.6, "gap_slope_with_log_volume_eV": -1.7, "least_direct_gap_slope_with_log_volume_eV": -2.2, "hydrostatic_bulk_modulus_GPa": 109}, "ground_state": {"method": "r²SCAN", "program": "dft", "energy_above_hull_meV_per_atom": 97, "band_gap_eV": 0.48, "magnetic_order": "none"}, "notes_on_the_results": {"notes": ["With 2% less and more volume (steps of 0.02 in ln V), and the shape and atoms relaxed, the pressure changes by +2.29 and −2.07 GPa, which is a bulk modulus of 109 GPa. Each 1% of volume changes a by 0.45% and c by 0.09%.", "The r²SCAN gap changes by +35 meV when squeezed and by −34 meV when stretched, so dE/d ln V is −1.70 eV and dE/dP is 15.6 meV per GPa.", "The least direct gap changes by +45 meV when squeezed and by −43 meV when stretched, so its dE/d ln V is −2.20 eV and its dE/dP is 20.2 meV per GPa."]}, "run_times": {"this_property": ["r²SCAN relaxation in a fixed cell, 5 runs (18 atoms, 192 k-points): from 13 s (1 step) to 23 s (4 steps) on 16 vCPUs (AMD EPYC), summing to 93 s.", "r²SCAN single point with band energies, 3 runs (18 atoms, 100 k-points, bands at 32 k-points): 21 to 24 s each on 4 vCPUs (AMD EPYC), summing to 68 s.", "Together these used 29 vCPU-minutes."]}}